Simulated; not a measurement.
{"material": "NiAl(110) on TiSi₂(111) (C54 structure)", "family": "metal films on ceramics with which they would react", "design": {"metal": "NiAl(110)", "substrate": "TiSi2(111)"}, "interface": "NiAl(110) on TiSi₂(111) (C54 structure)", "metal_structure": "caesium chloride", "model": "A clean film on a clean face, at 0 K. It is strained to a common cell with at least six of its atoms to a layer, and never to a smaller one or a multiple of that, even where the two lattices match, so it usually meets the face at many different sites. The work of adhesion is the work to part them, or twice the metal's surface energy if that is less. The contact angle follows from it by the Young–Dupré equation.", "method": "r²SCAN+rVV10 with PAW at 450 eV, in the DFT code. The learned potential PET-MAD searched for the face's reconstruction and the film's placing, and DFT relaxed the lowest that it found, with the ceramic's lower half held and the film's outer layers rigid. There is no dipole correction. Each material's crystal and surface energy, and an insulator's band edges, were calculated once beforehand, and aren't among this design's timed runs.", "check_against_measurements": {"summary": "This method failed its check. On 45 pairs that would react, changes in the work of adhesion were 1.3 J/m² from those of liquid drops, mostly read at second hand, where 0.45 was allowed and predicting none gives 0.94. Under half of the large changes had the right sign. The drops' works were divided by 0.78, for temperature. A real drop lies on the products of its reaction, while this film lies on the unreacted crystal. The angle was not scored, and the height and any barrier are unchecked.", "properties": {}}, "warnings": ["The film is perfectly ordered, and none of its elements is let gather at a face. Its contact angle is only formal."], "work_of_adhesion_J_per_m2": 2.6, "work_to_part_J_per_m2": 2.6, "work_to_part_before_sides_relax_J_per_m2": 3.57, "work_to_part_by_PET_MAD_J_per_m2": 2.18, "given_back_as_sides_relax_J_per_m2": {"film": 0.62, "ceramic": 0.35}, "contact_angle_degrees": 73, "metal_surface_energy_J_per_m2": 2.0, "ceramic_surface_energy_mean_of_both_faces_J_per_m2": 1.87, "first_layer_above_highest_ceramic_atom_angstrom": 1.55, "first_layer_to_nearest_ceramic_atom": {"Al–Si": {"least_angstrom": 2.37, "mean_angstrom": 2.5, "film_atoms": 4, "film_atoms_near_the_least": 4, "near_means_within_angstrom": 0.35}, "Al–Ti": {"least_angstrom": 2.82, "mean_angstrom": 3.11, "film_atoms": 4, "film_atoms_near_the_least": 2, "near_means_within_angstrom": 0.35}, "Ni–Si": {"least_angstrom": 2.2, "mean_angstrom": 2.25, "film_atoms": 4, "film_atoms_near_the_least": 4, "near_means_within_angstrom": 0.35}, "Ni–Ti": {"least_angstrom": 2.91, "mean_angstrom": 2.99, "film_atoms": 4, "film_atoms_near_the_least": 4, "near_means_within_angstrom": 0.35}}, "in_the_top_angstrom_of_a_cell_of_the_bare_face": "2 Si and 1 Ti", "area_angstrom2": 44.9, "film_principal_strains": [0.0247, -0.0509], "angle_as_laid_between_film_shortest_in_plane_bond_and_face_shortest_repeat_degrees": 29.7, "k_mesh": [5, 3, 1], "crystals": ["TiSi₂ is indexed in Fddd, with a = 4.771 Å, b = 8.210 Å, c = 8.514 Å, as DFT relaxed it. It started from the Crystallography Open Database's entry 1532210, which PET-MAD relaxed first.", "NiAl is indexed in Pm-3m, with a = 2.857 Å, as DFT relaxed it. It started from the Crystallography Open Database's entry 9008802, which PET-MAD relaxed first."], "structure_relaxed_by_PET_MAD": {"cell_angstrom": [[1.198, 4.73, 0.0], [-9.495, 0.0, 0.0], [0.0, 0.0, 29.018]], "elements": ["Si", "Si", "Si", "Si", "Ti", "Ti", "Ti", "Ti", "Si", "Si", "Si", "Si", "Si", "Si", "Si", "Si", "Ti", "Ti", "Ti", "Ti", "Si", "Si", "Si", "Si", "Si", "Si", "Si", "Si", "Ti", "Ti", "Ti", "Ti", "Si", "Si", "Si", "Si", "Al", "Al", "Al", "Al", "Ni", "Ni", "Ni", "Ni", "Al", "Al", "Al", "Al", "Ni", "Ni", "Ni", "Ni", "Al", "Al", "Al", "Al", "Ni", "Ni", "Ni", "Ni", "Al", "Al", "Al", "Al", "Ni", "Ni", "Ni", "Ni"], "positions_angstrom": [[-3.672, 2.64, 5.5], [-8.419, 2.64, 5.5], [-2.392, 0.714, 6.138], [-7.14, 0.714, 6.138], [-1.236, 2.984, 6.47], [-5.983, 2.984, 6.47], [-0.063, 0.208, 7.251], [-4.811, 0.208, 7.251], [-3.605, 2.415, 7.841], [-8.353, 2.415, 7.841], [-1.215, 4.353, 8.609], [-5.963, 4.353, 8.609], [-1.292, 1.83, 8.888], [-6.039, 1.83, 8.888], [-3.648, 3.791, 9.843], [-8.396, 3.791, 9.843], [-3.618, 1.25, 10.164], [-8.366, 1.25, 10.164], [-1.254, 3.172, 11.084], [-5.991, 3.164, 11.082], [-1.215, 0.641, 11.4], [-5.958, 0.63, 11.407], [-3.565, 2.585, 12.371], [-8.333, 2.545, 12.339], [-3.689, 0.115, 12.614], [-8.426, 0.067, 12.609], [-1.265, 1.972, 13.486], [-6.032, 2.01, 13.45], [-0.047, 4.18, 13.816], [-4.832, 4.203, 13.874], [-3.682, 1.412, 14.848], [-8.472, 1.352, 14.825], [-2.386, 3.594, 14.948], [-7.246, 3.53, 15.128], [-1.352, 0.984, 15.794], [-6.102, 1.223, 15.69], [-11.667, 2.654, 17.503], [-9.044, 3.676, 17.317], [-14.159, 1.832, 17.509], [-15.791, 4.672, 17.371], [-11.026, 5.018, 17.522], [-9.574, 1.349, 17.567], [-13.273, 4.187, 16.623], [-16.596, 2.375, 17.367], [-12.473, 4.36, 19.409], [-9.733, 5.538, 19.516], [-15.097, 3.191, 19.526], [-17.775, 1.975, 19.509], [-10.355, 3.194, 19.463], [-17.156, 4.323, 19.423], [-13.01, 1.974, 19.576], [-14.493, 5.573, 19.411], [-11.685, 2.593, 21.498], [-9.011, 3.776, 21.498], [-14.358, 1.411, 21.498], [-15.833, 4.958, 21.498], [-11.086, 4.958, 21.498], [-9.61, 1.411, 21.498], [-13.759, 3.776, 21.498], [-16.432, 2.593, 21.498], [-12.422, 4.367, 23.518], [-9.749, 5.55, 23.518], [-15.096, 3.185, 23.518], [-17.769, 2.002, 23.518], [-10.348, 3.185, 23.518], [-17.17, 4.367, 23.518], [-13.022, 2.002, 23.518], [-14.496, 5.55, 23.518]]}, "structure_relaxed_by_DFT": {"cell_angstrom": [[1.198, 4.73, 0.0], [-9.495, 0.0, 0.0], [0.0, 0.0, 29.018]], "elements": ["Si", "Si", "Si", "Si", "Ti", "Ti", "Ti", "Ti", "Si", "Si", "Si", "Si", "Si", "Si", "Si", "Si", "Ti", "Ti", "Ti", "Ti", "Si", "Si", "Si", "Si", "Si", "Si", "Si", "Si", "Ti", "Ti", "Ti", "Ti", "Si", "Si", "Si", "Si", "Al", "Al", "Al", "Al", "Ni", "Ni", "Ni", "Ni", "Al", "Al", "Al", "Al", "Ni", "Ni", "Ni", "Ni", "Al", "Al", "Al", "Al", "Ni", "Ni", "Ni", "Ni", "Al", "Al", "Al", "Al", "Ni", "Ni", "Ni", "Ni"], "positions_angstrom": [[-3.672, 2.64, 5.5], [-8.419, 2.64, 5.5], [-2.392, 0.714, 6.138], [-7.14, 0.714, 6.138], [-1.236, 2.984, 6.47], [-5.983, 2.984, 6.47], [-0.063, 0.208, 7.251], [-4.811, 0.208, 7.251], [-3.605, 2.415, 7.841], [-8.353, 2.415, 7.841], [-1.215, 4.353, 8.609], [-5.963, 4.353, 8.609], [-1.292, 1.83, 8.888], [-6.039, 1.83, 8.888], [-3.648, 3.791, 9.843], [-8.396, 3.791, 9.843], [-3.618, 1.25, 10.164], [-8.366, 1.25, 10.164], [-1.269, 3.184, 11.078], [-6.018, 3.177, 11.075], [-1.229, 0.655, 11.406], [-5.973, 0.638, 11.413], [-3.606, 2.591, 12.347], [-8.361, 2.564, 12.325], [-3.69, 0.097, 12.628], [-8.434, 0.078, 12.625], [-1.275, 1.992, 13.504], [-6.038, 2.013, 13.471], [-0.083, 4.182, 13.836], [-4.843, 4.2, 13.884], [-3.688, 1.414, 14.86], [-8.469, 1.359, 14.855], [-2.402, 3.609, 15.028], [-7.253, 3.535, 15.117], [-1.31, 1.004, 15.774], [-6.076, 1.205, 15.698], [-11.656, 2.591, 17.488], [-9.024, 3.63, 17.25], [-14.137, 1.808, 17.487], [-15.796, 4.662, 17.339], [-11.01, 4.948, 17.424], [-9.558, 1.311, 17.557], [-13.313, 4.15, 16.701], [-16.564, 2.358, 17.361], [-12.456, 4.332, 19.349], [-9.73, 5.5, 19.466], [-15.087, 3.174, 19.469], [-17.752, 1.95, 19.47], [-10.342, 3.161, 19.424], [-17.155, 4.3, 19.388], [-12.993, 1.94, 19.547], [-14.461, 5.549, 19.358], [-11.674, 2.572, 21.452], [-9.0, 3.754, 21.452], [-14.347, 1.389, 21.452], [-15.822, 4.937, 21.452], [-11.074, 4.937, 21.452], [-9.599, 1.389, 21.452], [-13.748, 3.754, 21.452], [-16.421, 2.572, 21.452], [-12.411, 4.346, 23.473], [-9.738, 5.528, 23.473], [-15.084, 3.163, 23.473], [-17.758, 1.981, 23.473], [-10.337, 3.163, 23.473], [-17.159, 4.346, 23.473], [-13.01, 1.98, 23.473], [-14.485, 5.528, 23.473]]}, "notes_on_the_results": {"warnings": ["By PET-MAD's energies of known phases, these two would react, by 0.03 eV an atom. This is their contact before any new phase has grown."]}, "run_times": ["search of a film's placings with PET-MAD (68 atoms): 50 s on 16 vCPUs (AMD EPYC).", "r²SCAN+rVV10 relaxation of a slab, 5 runs (32 to 68 atoms): 28 to 252 s each on 16 vCPUs (AMD EPYC)."]}